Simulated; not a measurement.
{"formula": "MgZnSe2", "space_group": "P-4m2", "property": "shifts of the vibrations at Γ with pressure", "method": {"name": "harmonic modes at Γ, from force constants by displacements in r²SCAN+rVV10, in cells with 2% less and more volume, with the shape and atoms relaxed", "program": "The DFT code, with our own scripts for the modes and their slopes", "known_error": "In our tests on 14 insulators without moments, half of 62 measured slopes, all under 10 cm⁻¹ per GPa, were met within 0.4, and nine in ten within 1.1."}, "notes": ["A Grüneisen parameter is −d ln ν/d ln V, and a slope is that times the frequency over the bulk modulus, both at zero pressure and 0 K.", "In our tests, two codes' Grüneisen parameters differed by up to 0.15 for lines above 170 cm⁻¹, and mostly by up to 0.4 for those from 90 to 150, and none under 90 was compared. For a line near 90 cm⁻¹ that pressure softens fast, they were −5.9 and −4.4.", "Polar modes are taken at their transverse frequencies.", "The remaining notes are on the crystal's structure and ground state.", "The gap in r²SCAN+rVV10 is typically 20 to 30% too narrow, by our tests."], "caution": "The crystal's structure or ground state is in some doubt; see the notes after the results.", "values": {"highest_mode_slope_cm-1_per_GPa": 7.2, "highest_mode_gruneisen_parameter": 1.36, "least_gruneisen_parameter_of_modes_from_50_cm-1": -1.8, "modes": [{"frequency_cm-1": 74, "symmetry": "E", "allowed_in": "Raman and infrared", "gruneisen_parameter": -1.8, "slope_cm-1_per_GPa": -2.3, "kinetic_energy_and_motion": "Se 58%, Zn 27%, Mg 15%"}, {"frequency_cm-1": 186, "symmetry": "A1", "allowed_in": "Raman", "gruneisen_parameter": 1.24, "slope_cm-1_per_GPa": 4.0, "kinetic_energy_and_motion": "Se 100%"}, {"frequency_cm-1": 198, "symmetry": "E", "allowed_in": "Raman and infrared", "gruneisen_parameter": 2.01, "slope_cm-1_per_GPa": 6.8, "kinetic_energy_and_motion": "Se 54%, Zn 46%; stretches Zn–Se"}, {"frequency_cm-1": 199, "symmetry": "B2", "allowed_in": "Raman and infrared", "gruneisen_parameter": 1.34, "slope_cm-1_per_GPa": 4.6, "kinetic_energy_and_motion": "Zn 72%, Se 28%; stretches Zn–Se"}, {"frequency_cm-1": 285, "symmetry": "E", "allowed_in": "Raman and infrared", "gruneisen_parameter": 1.63, "slope_cm-1_per_GPa": 8.0, "kinetic_energy_and_motion": "Mg 75%, Se 25%; stretches Mg–Se"}, {"frequency_cm-1": 311, "symmetry": "B2", "allowed_in": "Raman and infrared", "gruneisen_parameter": 1.36, "slope_cm-1_per_GPa": 7.2, "kinetic_energy_and_motion": "Mg 90%; stretches Mg–Se"}], "bulk_modulus_GPa": 58, "percent_change_of_axes_for_1_percent_of_volume": {"a": 0.35, "c": 0.3}}, "structure": {"cell": {"a": 4.08, "c": 5.817}, "sites": [["Mg", "1a", 0, 0, 0], ["Zn", "1c", 0.5, 0.5, 0.5], ["Se", "2g", 0, 0.5, 0.2629]], "relaxed_in": "r²SCAN+rVV10", "starting_structure": "an ordered model of a disordered alloy, made by putting other elements into a structure from the Materials Project or the Crystallography Open Database and relaxing it with the learned potential PET-OMat"}, "ground_state": {"method": "r²SCAN+rVV10", "program": "dft", "energy_above_hull_meV_per_atom": 30, "magnetic_order": "none"}, "notes_on_the_results": {"notes": ["A separate calculation of its harmonic spectrum, by frozen waves, found no imaginary mode at its own wavevectors.", "The remaining notes are on the crystal's structure and ground state.", "Another structure of this formula, one from Alexandria in space group Pna2_1, lies 6 meV per atom below the crystal."]}, "run_times": {"this_property": ["r²SCAN+rVV10 relaxation in a fixed cell, 5 runs (4 atoms, 392 k-points): from 9 s (1 step) to 14 s (2 steps) on 4 vCPUs (AMD EPYC), summing to 51 s.", "r²SCAN+rVV10 finite-difference Γ-point phonons with their ground state, 3 runs (4 atoms, 150 k-points): 28 to 49 s each on 4 vCPUs (AMD EPYC), summing to 2.0 min.", "Together these used 11 vCPU-minutes."]}}